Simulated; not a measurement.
{"formula": "Ca3Co2Ga7", "space_group": "Cmmm", "property": "orbital make-up of the electronic states", "method": {"name": "r²SCAN, with Löwdin's projections of the states", "program": "our DFT code", "known_error": "In our tests on 61 crystals, our DFT code and VASP agreed within 0.05 eV on a centre and 1 point on a share nine times in ten, but another choice of orbitals often changes a share by 10 to 60% of itself, and typically moves a centre by 0.1 eV, or by 0.3 for an early metal's d and 0.7 for a metal's p."}, "notes": ["Our DFT code projects the states on free atoms' orbitals, made orthogonal by Löwdin's method, and our own script averages over energy, so counts and shares are approximate.", "A shell's centre is the mean energy of the middle 80% of its filled states, over all its element's atoms, and its marks are the means around their 10% and 90% points. Its count includes its share of the bonds, so a formally empty shell has one too.", "Energies are from the Fermi level, and states are counted down to −12 eV, or −17 for Ga 4s and Ga 4p. A shell may have gaps between its marks, so its centre is a mean and needn't be a level. Weight in a distant band can pull a mark far out, and the centre too.", "Densities of states are of both spins, and are converged to about 5%, except beside narrow peaks and in dips. Those at the Fermi level are averaged over about 0.1 eV, so beside a steep edge they take in its tail.", "The rest of the states lies in shells that aren't named, such as most elements' outer s, or in no orbital, as between the atoms. Most metals' empty p shells aren't projected on, so their neighbours' counts and shares take in part of that weight.", "The empty d shell of Ca is projected on for the shares, and not for the counts.", "The d shell of Ca is wide enough to take in part of the neighbours' states, so its weight at the Fermi level can be too high.", "The remaining notes are on the crystal's structure and ground state.", "r²SCAN puts the magnetic metals Cr, Fe and Co too low in energy beside many of their compounds, so one that has been made can seem unstable, most of all where that element is among its competing phases.", "r²SCAN can give a metal moments that are too large, or that the real one lacks, and can choose the wrong order."], "values": {"filled_shells": {"Co 3d": {"electrons_per_atom": 8.0, "centre_eV": -2.17, "lower_mark_eV": -3.6, "upper_mark_eV": -0.7}, "Ga 4s": {"electrons_per_atom": 1.3, "centre_eV": -6.39, "lower_mark_eV": -8.9, "upper_mark_eV": -3.3}, "Ga 4p": {"electrons_per_atom": 2.4, "centre_eV": -2.87, "lower_mark_eV": -7.2, "upper_mark_eV": -0.6}}, "states_at_the_fermi_level_per_eV_per_atom": 0.35, "mean_states_per_eV_per_atom_in_ranges_from_the_fermi_level": {"−1.5 to 0 eV": 0.52, "−0.3 to 0 eV": 0.38, "0 to 0.3 eV": 0.43, "0 to 1.5 eV": 0.46}, "shares_at_the_fermi_level_percent": {"Ga 4p": 36, "Co 3d": 35, "Ca 3d": 20, "Ga 4s": 6, "the rest": 4}, "states_at_the_fermi_level_per_eV_per_atom_of_its_element": {"Ca 3d": 0.27, "Co 3d": 0.72, "Ga 4s": 0.033, "Ga 4p": 0.21}}, "structure": {"cell": {"a": 4.505, "b": 22.519, "c": 4.523}, "sites": [["Ca", "2a", 0, 0, 0], ["Ca", "4i", 0, 0.1851, 0], ["Co", "4j", 0, 0.3931, 0.5], ["Ga", "2c", 0.5, 0, 0.5], ["Ga", "4i", 0, 0.4072, 0], ["Ga", "4j", 0, 0.0908, 0.5], ["Ga", "4j", 0, 0.2858, 0.5]], "relaxed_in": "r²SCAN", "starting_structure": "a calculated one from the Alexandria database"}, "ground_state": {"method": "r²SCAN", "program": "our DFT code", "energy_above_hull_meV_per_atom": 142, "magnetic_order": "antiferromagnetic"}, "notes_on_the_results": {"notes": ["Within 1.5 eV of the Fermi level the density of states, per eV and atom and averaged over about 0.1 eV, is highest (0.82) at the lower end of that range. Within 1.5 eV of the Fermi level it is lowest (0.34) at −0.05 eV."]}, "run_times": {"this_property": ["Our DFT code, r²SCAN single point with density of states, 2 runs (24 atoms, 8×8×8 k-mesh, 15×15×15 k-mesh for the density of states, spin-polarised): 9.0 to 14 min each on 16 vCPUs (Intel Xeon).", "Of these, the runs added for the analysis of the shells (methods run: r²SCAN) used 2.4 vCPU-hours.", "Of these, the runs added for the analysis of the Fermi level (methods run: r²SCAN) used 3.8 vCPU-hours.", "A calculation may also rest on runs that weren't added for it."]}}